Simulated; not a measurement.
{"formula": "Sc2ZrIr9", "space_group": "P4/mmm", "property": "electric field gradients and quadrupole couplings", "method": {"name": "r²SCAN", "program": "dft", "known_error": "These runs use's own PAW data, which differ from the ground state's."}, "notes": ["The gradients are for atoms at rest. Vzz is the tensor's principal value of largest size. A coupling is the size of eQVzz/h, for the isotope's tabulated quadrupole moment Q (Stone, IAEA, INDC(NDS)-0833, 2021). A site's number counts its element's sites in the structure's order.", "Spin–orbit coupling is left out, which can move the gradients at and beside Ir. In our tests it moved some heavy elements' by next to nothing, and Bi's in Bi₂Se₃ by over half."], "caution": "Some of these results are doubtful; see the notes after them.", "values": {"sites": {"Sc": {"Vzz_1e21_V_per_m2": null}, "Zr": {"Vzz_1e21_V_per_m2": -0.55, "asymmetry": 0.0, "isotope": "91Zr", "quadrupole_coupling_size_MHz": 2.35, "highest_NQR_line_MHz": 0.705}, "Ir1": {"Vzz_1e21_V_per_m2": -7.53, "asymmetry": 0.0, "Vzz_axis": "along c", "isotope": "191Ir", "quadrupole_coupling_size_MHz": 149, "highest_NQR_line_MHz": 74.3}, "Ir2": {"Vzz_1e21_V_per_m2": -7.63, "asymmetry": 0.28, "Vzz_axis": "at right angles to c", "isotope": "191Ir", "quadrupole_coupling_size_MHz": 150, "highest_NQR_line_MHz": 76.2}, "Ir3": {"Vzz_1e21_V_per_m2": -5.47, "asymmetry": 0.0, "Vzz_axis": "along c", "isotope": "191Ir", "quadrupole_coupling_size_MHz": 108, "highest_NQR_line_MHz": 54.0}, "Ir4": {"Vzz_1e21_V_per_m2": -6.27, "asymmetry": 0.0, "Vzz_axis": "at right angles to c", "isotope": "191Ir", "quadrupole_coupling_size_MHz": 124, "highest_NQR_line_MHz": 61.9}}}, "structure": {"cell": {"a": 3.935, "c": 11.768}, "sites": [["Sc", "2g", 0, 0, 0.3347], ["Zr", "1a", 0, 0, 0], ["Ir", "1c", 0.5, 0.5, 0], ["Ir", "2e", 0, 0.5, 0.5], ["Ir", "2h", 0.5, 0.5, 0.3338], ["Ir", "4i", 0, 0.5, 0.1682]], "relaxed_in": "r²SCAN", "starting_structure": "a guess, made by putting other elements into another crystal's structure, and relaxing or resizing it with learned potentials"}, "ground_state": {"method": "r²SCAN", "program": "dft", "energy_above_hull_meV_per_atom": 10, "magnetic_order": "none"}, "notes_on_the_results": {"notes": ["In 10²¹ V/m², Vzz comes out as +0.08 (asymmetry 0.00) at Sc. That isn't given as a value, since it changes much with the k-points.", "At Ir4, a coarser mesh of k-points changes the gradient by 6%.", "By Löwdin's projections in the DFT code, Ir1's d orbitals hold 7.95 electrons, and dxy + dx²−y² − (dxz + dyz)/2 − dz² is +0.10, with z along the axis of Vzz; Ir2's d orbitals hold 7.97 electrons, and dxy + dx²−y² − (dxz + dyz)/2 − dz² is +0.14, with z along the axis of Vzz; Ir4's d orbitals hold 7.96 electrons, and dxy + dx²−y² − (dxz + dyz)/2 − dz² is +0.12, with z along the axis of Vzz. These counts move charge from anions to cations, so they compare only between sites with like neighbours, and to about 0.03 electron. A positive imbalance makes Vzz more positive, but uneven p orbitals, which aren't counted, often outweigh it.", "The gradient at Ir1, Ir2, Ir3 and Ir4 is less sure than the known error says.", "At Zr, a coarser mesh of k-points may change the gradient by up to a quarter, or by 0.04 × 10²¹ V/m² where it is small."]}, "run_times": {"this_property": ["r²SCAN single point with electric field gradients (12 atoms, 1,014 k-points): 84 s on 4 vCPUs (Intel Xeon).", "r²SCAN single point with electric field gradients on a coarser k-mesh as a check (12 atoms, 486 k-points): 50 s on 4 vCPUs (Intel Xeon).", "r²SCAN single point (12 atoms, 486 k-points): 41 s on 4 vCPUs (AMD EPYC).", "Together these used 12 vCPU-minutes."]}}